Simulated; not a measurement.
{"formula": "MgAlSi", "space_group": "P4/nmm", "property": "optical response and colour of a metal", "method": {"name": "r²SCAN", "program": "dft", "known_error": "In our tests on 21 metals, its reflectance near 633 nm missed the measured one by 4 percentage points in the median, but by 19 to 28 in copper, TiN and AuAl₂, and in an earlier test by 38 in VN."}, "notes": ["The spectrum is that of independent particles, without local fields or spin–orbit coupling. The free electrons' damping isn't calculated, but taken as 0.1 eV. The transitions between bands are smeared by 0.1 eV, and their lifetimes, which would smooth peaks and dips, are left out.", "A reflectance is a flat surface's at normal incidence, and the colour is that of its mirror reflection in daylight. They and ε are means over polarisations. The film is free-standing and has that mean ε, and the sunlight is AM1.5G. The sphere is far smaller than the wavelength, and a value for a range is a mean over photon energy. The dip is the lowest clear local minimum from 390 to 750 nm, and its place is only rough.", "The lowest plasmon is taken as the first energy at which ε₁ rises through zero with an ε₂ under 2, or under 5 if that zero is sharp. The strongest peak of energy loss can lie far higher. Over 8 eV ε₁ often grazes zero, so the plasmon can be many eV wide, and another zero could have counted. Its energy hasn't been tested against measurement."], "caution": "The crystal's structure or ground state is in some doubt; see the notes after the results.", "structure": {"origin_choice": 2, "cell": {"a": 4.011, "c": 6.656}, "sites": [["Mg", "2c", 0.25, 0.25, 0.3503], ["Al", "2a", 0.75, 0.25, 0], ["Si", "2c", 0.25, 0.25, 0.7567]], "relaxed_in": "r²SCAN", "starting_structure": "a calculated one from the Alexandria database"}, "values": {"unscreened_plasma_energy_of_free_electrons_eV": 7.02, "least_unscreened_plasma_energy_over_polarisations_eV": 4.57, "polarisation_of_plasmon_and_onset": "across c", "lowest_plasmon_eV": 15.32, "interband_onset_eV": null, "reflectance_percent": {"450 nm": 62, "550 nm": 38, "633 nm": 45, "650 nm": 54}, "permittivity_at_633_nm": {"ε1": -0.91, "ε2": 8.1}, "dip_in_reflectance": {"wavelength_nm": 590, "reflectance_percent": 30}, "interband_ε2": {"0.5 eV": 34, "0.75 eV": 35, "1 eV": 32, "1.25 eV": 21, "1.5 eV": 19, "2 eV": 7.2, "3 eV": 41, "5 eV": 4.9}, "plasmonic_quality_−ε1/ε2_at_633_nm": 0.11, "colour_CIELAB": {"L*": 70, "a*": 4, "b*": -22, "C*": 22}, "sunlight_absorbed_by_an_opaque_piece_percent": 34, "daylight_through_a_10_nm_film_percent": 35, "width_of_hyperbolic_range_eV": 0.0, "absorption_of_a_small_sphere_in_water_um2_per_um3": {"400 to 700 nm": 10, "700 to 1350 nm": 3.8}, "mean_interband_ε2_from_800_to_2500_nm": 28}, "ground_state": {"method": "r²SCAN", "program": "dft", "energy_above_hull_meV_per_atom": 104, "magnetic_order": "none"}, "notes_on_the_results": {"notes": ["The free electrons' plasma energy is 7.02 eV (8.0 across c and 4.6 along c). The plasmon is given for light polarised across c, where the crystal conducts best. That polarisation's ε₁ first rises through zero at 2.02 eV, but with an ε₂ of 5.3 that is too damped to count as a plasmon. The lowest zero that is sharp, or has little loss, is the plasmon at 15.32 eV.", "Up to 8 eV, the mean ε₂ of the transitions between bands has local peaks of 36 at 0.6 eV and 46 at 2.9 eV. For light polarised across c, the ε₂ of the transitions between bands is already over 1 at 0.3 eV, the lowest energy that is looked at, so no onset is given. A clear window, in which it stays under 1 just above the plasmon, is looked for only where the plasmon lies under 5 eV.", "At 633 nm, by axis, ε is −2.7 + 5.6i across c and 2.6 + 13i along c. Depending on the polarisation, it reflects 46% across c and 44% along c, a contrast of 2 points.", "Between 0.5 and 5 eV, a small sphere of it in water absorbs with its most prominent peak at 1.95 eV, where its cross-section for each volume is 29 μm² per μm³ and ε is −3.0 + 5.6i for the polarisation that absorbs most. By 5 eV that cross-section has risen further, to 41. The sphere's plasmon needs ε₁ near −3.5 and a small ε₂.", "From 0.73 eV to 1.11 eV, ε₁ is negative for one polarisation and positive for another, and that is the widest of several such stretches. But to count as hyperbolic it has to be larger in size than ε₂ in both, and no such range is 0.05 eV wide. Within that stretch it comes nearest at 0.88 eV, where ε is −70 + 39i across c and 7.7 + 43i along c.", "The remaining notes are on the crystal's structure and ground state.", "Another structure of this formula, one from the Materials Project in space group Pnma, lies 27 meV per atom below the crystal."]}, "run_times": {"this_property": ["r²SCAN single point with independent-particle optics (6 atoms, 576 k-points, 52 bands, k·p interpolation between the k-points): 40 s on 4 vCPUs (Intel Xeon)."]}}